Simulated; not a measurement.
{"title": "Diffusion of Bi through TiB₂, by Ti vacancies", "series": ["Bi in conducting borides, oxides and phosphides, on a metal's site", "Guests in TiB₂, on the Ti site"], "method": "Plane-wave PAW DFT in our DFT code, in a neutral periodic cell of the ideal crystal, of fixed size, at 0 K, with no zero-point energy or spin–orbit coupling. The learned potential PET-OMat-S 1.0 proposed starting structures, and gives none of the values. r²SCAN relaxed them with quicker settings: a 2×2×2 k-mesh, a smearing of 0.2 eV, coarser grids, larger cores for a host's late metals, and plane waves that fade out around 390 eV. r²SCAN's energies are single points at those structures, on a 6×6×5 mesh (interpolated from a coarser one) with that cutoff at 390 eV and a search for lower electronic and magnetic states, and are extrapolated from a smearing of 0.1 eV to none. PBEsol, RPBE and optB86b-vdW gave single points on the coarse mesh, with spin only where r²SCAN has moments and with those structures stretched to each one's own lattice, and take r²SCAN's correction for the mesh.", "search": "The potential found 16 forms and tried 90 paths between them. r²SCAN then made 24 relaxations, screened the saddles that could matter by single points, and made 13 climbing-image elastic bands, from bent starts. No saddle's vibrations were calculated. The search allows one vacancy, within 5.5 Å of the guest, and at most one host atom on a wrong site, so it leaves out clusters of vacancies. This is diffusion through the perfect lattice, while in a real film grain boundaries are often much faster.", "definitions": "The migration barrier is the highest saddle of the lowest path found on which the guest can travel without end, over the defect's lowest form. The pair has to travel as a whole, so the vacancy must also get round the guest, or leave it and come back. A binding energy is positive where the two attract. The activation energies are the highest saddle over the lone guest on its site, with and without the cost of making the vacancy, and hold at low temperature while few guests are paired. But where a vacancy costs less than the binding energy, most guests on these sites are paired in equilibrium, so the one with equilibrium vacancies counts from the pair, and equals the migration barrier. Clusters aren't allowed for. A guest that prefers another sort of site has to pay that difference too. A removed host atom goes to a reservoir at either of two limits. Each is where the host meets that pure element (hexagonal close-packed Ti; α-rhombohedral B) or, if that comes first, where the other element's vacancies cost nothing. Each method has its own limits, which are named as in r²SCAN. These are outer bounds, which ignore antisites, the host's other compounds and any that the guest would form. A relaxation volume is by how much the defect would swell the crystal at a fixed shape (which the bulk modulus also assumes), and directions are on the conventional cell's three axes.", "known_errors": "Against measurements, the main method's activation energies with equilibrium vacancies, taken at a pure element's chemical potential or midway between the two and not at these records' narrower limits, were 51% off on average (2.25 eV, and at worst 101% too high, for Mo in MoSi₂) for 10 cases in TiC, ZrC, NbC, NiAl, MoSi₂, TiSi₂, CoSi₂ and TiN, and 9 were too high. That misses our mark for the values. The other functionals erred alike. The cell's size and the search's limits explain a part. The rest, which wasn't tested, is probably that real samples are off stoichiometry, and diffuse by clusters of defects or along boundaries. So diffusion in a real film may be many decades faster. The barrier wasn't checked apart from the other terms. In tests, a final mesh 1.6 times as dense moved 9 barriers by 0.01 eV on average (0.4% of their size, and 0.03 eV at most), and 21 vacancies' formation energies by 0.03 eV on average (1.4% of their size, and 0.13 eV at most). Cells of twice the size moved 14 barriers by 0.09 eV on average (3.0% of their size, and 0.39 eV at most), and 12 vacancies' formation energies by 0.07 eV on average (2.3% of their size, and 0.29 eV at most). VASP in our DFT code's place moved 7 barriers by 0.01 eV on average (0.3% of their size, and 0.02 eV at most), and 4 vacancies' formation energies by 0.01 eV on average (0.3% of their size, and 0.02 eV at most). The search can miss a lower path or form. Of 53 routes that a test searched again, twice as hard and with other potentials, 4 ended with a saddle or a resting form over 0.1 eV lower, and 2 with one that much higher, by up to 23% of the barrier. Binding energies are less sure in proportion. The denser mesh moved 7 of them by 0.03 eV on average (9% of their size, and 0.06 eV at most), and the larger cells moved 10 by 0.04 eV (10%, and 0.14 eV at most).", "doubts": ["Some of these results are doubtful; see the notes after them."], "host": {"name": "TiB₂", "structure": "AlB₂ type", "space_group": "P6/mmm (191)", "r²SCAN lattice constants, Å": [3.025, 3.025, 3.222], "r²SCAN bulk modulus, GPa": 263, "supercell": "192 sites, at least 12.1 Å from their images", "formation energy, eV per atom": {"r²SCAN": -1.12, "PBEsol": -1.13, "RPBE": -1.04, "optB86b-vdW": -1.1}, "r²SCAN mean Bader charges, e": {"Ti": 1.54, "B": -0.77}, "r²SCAN chemical potentials, in eV from the pure elements'": {"Ti-rich": {"Ti": 0.0, "B": -1.68}, "B-rich": {"Ti": -3.36, "B": 0.0}}}, "values": {"migration barrier, eV": {"r²SCAN": 5.58, "PBEsol": 5.74, "RPBE": 5.39, "optB86b-vdW": 5.55}, "vacancy's formation energy, eV": {"against pure Ti": {"r²SCAN": 5.19, "PBEsol": 5.6, "RPBE": 4.92, "optB86b-vdW": 5.27}, "Ti-rich": {"r²SCAN": 5.19, "PBEsol": 5.6, "RPBE": 4.92, "optB86b-vdW": 5.27}, "B-rich": {"r²SCAN": 1.82, "PBEsol": 2.21, "RPBE": 1.81, "optB86b-vdW": 1.98}}, "activation energy with equilibrium vacancies, eV": {"Ti-rich": {"r²SCAN": 9.93, "PBEsol": 10.52, "RPBE": 9.57, "optB86b-vdW": 10.04}, "B-rich": {"r²SCAN": 6.56, "PBEsol": 7.13, "RPBE": 6.47, "optB86b-vdW": 6.75}}, "binding energy of the lowest pair, eV": {"r²SCAN": 0.84, "PBEsol": 0.83, "RPBE": 0.74, "optB86b-vdW": 0.78}, "activation energy at a fixed concentration of vacancies, eV": {"r²SCAN": 4.74, "PBEsol": 4.92, "RPBE": 4.66, "optB86b-vdW": 4.77}, "r²SCAN binding energy of a pair 5.24 Å apart, partly with the quicker settings, eV": 0.06, "the path's highest hop that moves the guest": {"in which": "the guest moves 2.53 Å", "its top over the lowest pair, eV": {"r²SCAN": 0.89, "PBEsol": 1.0, "RPBE": 1.05, "optB86b-vdW": 0.99}}, "directions": "That barrier is for travel within the (0 0 1) plane or any equivalent. A vacancy that goes further than 5.5 Å from the guest wasn't tried, and might open more directions at that barrier.", "migration barrier in all three dimensions (an upper bound), eV": {"r²SCAN": 8.79, "PBEsol": 8.88, "RPBE": 8.3, "optB86b-vdW": 8.64}, "agreement": "r²SCAN, PBEsol, RPBE and optB86b-vdW put the migration barrier from 5.39 to 5.74 eV, a spread of 6% of r²SCAN's value."}, "rates": {"about": "Each is log₁₀ of a rate in s⁻¹, as ν exp(−E/kT) with that functional's energy. ν is 7.8 THz, the frequency in a sine-shaped well of the limiting hop's r²SCAN height, length and mass. That leaves out the entropy and the number of equivalent hops, which can add two or more decades, and an error of 0.1 eV is 0.75 decades at 400 °C.", "one pair's passages over the highest saddle": {"100 °C": {"r²SCAN": -62.5, "PBEsol": -64.7, "RPBE": -59.9, "optB86b-vdW": -62.0}, "400 °C": {"r²SCAN": -28.9, "PBEsol": -30.1, "RPBE": -27.5, "optB86b-vdW": -28.6}, "800 °C": {"r²SCAN": -13.3, "PBEsol": -14.1, "RPBE": -12.4, "optB86b-vdW": -13.2}}}, "the lowest form, in r²SCAN": {"form": "The guest is on a site of Ti, 0.25 Å from its centre. Empty site: Ti (2.8 Å from the guest).", "guest's nearest atoms' distances, Å": {"B": [2.4, 2.4, 2.4, 2.4, 2.52, 2.52, 2.53, 2.53, 2.63, 2.63, 2.63, 2.63], "Ti": [2.92, 2.92]}, "guest's Bader charge, e": 1.0, "guest's Bader volume, Å³": 15.6, "guest's moment, μB": 0.0, "relaxation volume, Å³": 11.0, "atoms around the guest (x y z from it, Å)": "B 1.30 -0.90 -1.80; B 1.30 -0.90 1.80; B 1.30 0.90 -1.80; B 1.30 0.90 1.80; B -0.25 -1.79 -1.76; B -0.25 -1.79 1.76; B -0.25 1.79 -1.76; B -0.25 1.79 1.76; B -1.77 -0.89 -1.72; B -1.77 -0.89 1.72; B -1.77 0.89 -1.72; B -1.77 0.89 1.72; Ti 1.27 -2.63 0.00; Ti 1.27 2.63 0.00; Ti -1.75 -2.62 0.00; Ti -1.75 2.62 0.00; Ti -3.24 0.00 0.00; Ti -0.25 0.00 -3.30; Ti -0.25 0.00 3.30"}, "the highest saddle, in r²SCAN": {"on a hop in which": "an atom of Ti moves 3.04 Å", "that atom's nearest atoms' distances, Å": {"B": [2.07, 2.08, 2.17, 2.17], "Bi": [2.54]}, "guest's nearest atoms' distances, Å": {"B": [2.39, 2.39, 2.45, 2.45, 2.45, 2.45, 2.58, 2.58, 2.58, 2.58, 2.82, 2.82], "Ti": [2.54, 2.86, 2.86, 3.03, 3.03]}, "guest's Bader charge, e": 0.75, "guest's Bader volume, Å³": 15.3, "guest's moment, μB": 0.0, "relaxation volume, Å³": 17.1, "atoms around the guest (x y z from it, Å)": "B -1.36 0.79 1.80; B -1.36 0.79 -1.80; B 0.21 1.67 1.77; B -1.34 -1.02 1.77; B 0.21 1.67 -1.77; B -1.34 -1.02 -1.77; Ti 2.20 -1.27 0.00; B 1.75 0.74 1.75; B 0.23 -1.89 1.75; B 1.75 0.74 -1.75; B 0.23 -1.89 -1.75; B 1.72 -0.99 -2.00; B 1.72 -0.99 2.00; Ti -1.33 2.53 0.00; Ti -2.85 -0.12 0.00; Ti 1.73 2.49 0.00; Ti -1.29 -2.74 0.00; Ti 0.18 -0.10 3.33; Ti 0.18 -0.10 -3.33"}, "path": {"about": "Energies here are r²SCAN's with the quicker settings, over form A, which is the lowest with the final ones. These hops can be repeated without end, and each round advances the guest by 1.51 Å along [0 1 0] on average.", "forms": {"A": {"energy, eV": 0.0, "form": "The guest is on a site of Ti, 0.25 Å from its centre. Empty site: Ti (2.8 Å from the guest)."}}, "hops": [{"from": "A", "to": "A", "in which": "an atom of Ti moves 3.04 Å", "top, eV": 5.56}, {"from": "A", "to": "A", "in which": "the guest moves 2.53 Å", "top, eV": 0.93}]}, "notes_on_the_results": {"doubts": ["A host atom's hop limits the path, and atoms can take wrong sites well under its top. Cycles with two host atoms on wrong sites weren't tried, so the barrier is an upper bound."]}, "run_times": ["r²SCAN relaxation of the perfect supercell, in our DFT code (192 atoms): 76 s on 16 vCPUs (AMD EPYC).", "r²SCAN single points at the full cutoff, on the fine mesh with a search for lower electronic states, and on the coarse mesh, in our DFT code, 2 runs (191 to 192 atoms): 804 to 831 s each on 16 vCPUs (AMD EPYC, Intel Xeon).", "single points in PBEsol, RPBE, optB86b-vdW, in our DFT code, 2 runs (191 to 192 atoms): 163 to 170 s each on 8 vCPUs (AMD EPYC).", "relaxations of a reference crystal or molecule in each functional, in our DFT code, 8 runs (2 to 36 atoms): 6 to 50 s each on 8 vCPUs (AMD EPYC, Intel Xeon 6975P-C).", "a search for forms and paths with the learned potential PET-OMat-S 1.0, which only proposes structures (191 atoms): 3,179 s on 8 vCPUs (AMD EPYC).", "a stretch of the search for the lowest path, which is many r²SCAN relaxations and elastic bands, in our DFT code (191 atoms): 427 s on one H100.", "r²SCAN single points at the full cutoff, on the fine mesh with a search for lower electronic states, and on the coarse mesh, in our DFT code, 5 runs (191 to 192 atoms): 29 to 41 s each on one H100.", "single points in PBEsol, RPBE, optB86b-vdW, in our DFT code, 2 runs (191 to 192 atoms): 10 to 24 s each on one H100.", "a search for single sites' forms with the learned potential PET-OMat-S 1.0, which only proposes structures, 2 runs (191 to 192 atoms): 105 to 612 s each on 4 vCPUs (AMD EPYC).", "r²SCAN relaxations of one site, in our DFT code, 2 runs (191 to 192 atoms): 74 to 115 s each on 8 vCPUs (AMD EPYC, AMD EPYC 9755)."]}